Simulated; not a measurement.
{"material": "amorphous Sb₁₄Sn₁₀Te₇₆", "nominal_atomic_percent": {"Sb": 14.0, "Sn": 10.0, "Te": 76.0}, "how_its_cells_were_made": "A learned potential (a NEP) cooled 6 melts of about 100 atoms (starting temperature 1200 K) at 0.7 to 2.1 K/ps, under 0.3 GPa, and another, PET-MAD, annealed them. VASP, in r²SCAN+rVV10 without spin, then relaxed each glass's atoms and volume at 0 K. The melts were cooled under a load, which was chosen to bring six trial glasses near their measured densities. So fast a quench leaves more disorder than a real glass has, and the composition may really crystallise or unmix.", "cell": "Number 1 of 6. One cell's values scatter about the glass's.", "atoms_in_the_cell": {"Sb": 14, "Sn": 10, "Te": 76}, "structure": {"method": "A learned potential's quench, last relaxed in r²SCAN+rVV10 by our DFT code.", "cubic_cell_side_angstrom": 15.278, "positions_angstrom": {"Sb": [[1.97, 2.0, 5.86], [13.24, 12.07, 3.85], [13.06, 2.65, 8.75], [7.45, 11.26, 13.24], [6.72, 3.36, 14.14], [6.08, 2.19, 10.22], [4.22, 7.13, 8.92], [10.8, 14.45, 9.19], [3.28, 4.33, 4.7], [9.5, 4.3, 1.11], [5.49, 14.93, 4.75], [0.16, 1.32, 12.27], [1.9, 12.29, 6.0], [0.08, 4.51, 15.12]], "Sn": [[3.22, 1.97, 14.75], [2.67, 4.44, 11.61], [4.23, 11.39, 3.12], [9.79, 9.98, 9.44], [11.38, 2.44, 4.28], [13.99, 11.4, 8.47], [5.82, 10.89, 9.03], [13.33, 8.25, 2.47], [9.54, 10.26, 1.17], [12.26, 0.25, 1.22]], "Te": [[12.09, 7.09, 11.22], [15.02, 3.15, 3.96], [14.46, 14.31, 2.44], [8.22, 0.31, 5.69], [10.9, 2.24, 10.71], [1.35, 10.03, 0.51], [15.19, 0.82, 9.28], [12.29, 3.06, 1.46], [14.95, 4.13, 11.76], [14.6, 13.38, 6.37], [6.55, 5.42, 1.1], [11.72, 11.66, 11.58], [12.1, 6.43, 14.25], [9.3, 7.7, 11.52], [2.98, 7.95, 1.48], [2.06, 7.43, 10.94], [9.38, 10.45, 4.1], [9.24, 4.32, 13.41], [12.63, 2.07, 13.03], [3.08, 8.23, 4.25], [7.83, 9.43, 7.41], [11.93, 7.94, 8.45], [4.95, 15.01, 15.24], [8.28, 12.25, 10.71], [6.66, 2.85, 3.33], [11.84, 0.72, 7.02], [5.78, 4.81, 11.25], [5.74, 8.7, 10.93], [9.88, 9.71, 13.45], [6.7, 7.48, 14.49], [13.14, 4.41, 5.56], [12.5, 10.81, 1.22], [2.0, 5.99, 6.68], [8.0, 1.77, 0.93], [6.07, 12.24, 5.45], [0.73, 5.34, 2.55], [2.62, 13.9, 3.8], [1.3, 3.59, 8.09], [5.66, 3.89, 6.15], [11.03, 12.0, 7.61], [6.48, 6.69, 6.57], [15.15, 6.54, 9.64], [2.88, 4.91, 14.48], [1.14, 12.9, 11.92], [3.45, 9.47, 7.47], [3.12, 13.58, 8.29], [14.68, 9.05, 6.24], [7.94, 14.9, 8.32], [9.12, 7.64, 4.04], [14.76, 12.06, 14.03], [3.94, 1.9, 2.35], [4.35, 0.73, 7.18], [7.58, 0.9, 12.28], [13.67, 9.95, 12.57], [9.14, 4.24, 4.26], [0.39, 10.04, 3.88], [8.5, 2.72, 8.71], [3.18, 1.55, 11.78], [10.45, 5.92, 7.28], [3.52, 11.63, 12.99], [2.96, 12.44, 0.29], [8.35, 5.57, 9.2], [10.47, 7.3, 1.52], [1.95, 10.92, 9.46], [6.03, 7.88, 4.04], [6.61, 9.56, 1.01], [14.67, 7.39, 14.63], [12.03, 9.35, 5.08], [13.58, 13.69, 10.45], [6.84, 12.69, 2.75], [5.58, 14.06, 12.64], [0.56, 1.4, 0.09], [9.93, 14.82, 2.54], [10.73, 13.37, 4.8], [8.91, 12.86, 15.13], [11.42, 14.96, 13.88]]}}, "density": {"method": "The volume that VASP's r²SCAN+rVV10 gave after the learned potential's quench.", "known_error": "It was about 4% under the measured density in 32 chalcogenide glasses and films.", "g_per_cm3": 5.86}, "thermal_conductivity": {"method": "Calculated by the harmonic theory of Allen and Feldman, in r²SCAN+rVV10 without spin, by our plane-wave PAW DFT code. That relaxed the cell's atoms again at its volume, to 0.003 eV/Å, and found its force constants by perturbation theory, at 300 eV and Γ. They were interpolated to 4×4×4 wavevectors. The long-ranged forces of the Born charges are left out in this cell, where the filled and empty levels at that k-point, which may be a defect's, lie within 0.5 eV, and the levels there are smeared by 0.05 eV. A mode's diffusivity sums its couplings to the others by the heat flux, and we gave that sum's delta function a Gaussian's standard deviation of 0.26 meV, which is four spacings of the lower half of the modes. The modes have Bose–Einstein statistics, and the structure is frozen at every temperature. Anharmonicity, the long free paths of sound waves, any electrons' heat and a film's interfaces are left out.", "known_error": "It usually reads low, and it failed its check on changes. For about 35 chalcogenide glasses and films at room temperature, it gave a median of about 0.75 of the measured value, and 0.6 to 1.15 for eight in ten. Most bulk selenides read about 0.7, as did Ge₂Sb₂Te₅, the best-measured film, while one laboratory's films and two Te-rich glasses mostly read high. It followed the changes among bulk Ge–Ga–Se glasses, but among like tellurides it did worse than assuming none. Other temperatures are unchecked, and many such glasses soften or crystallise below 600 K.", "cautions": ["Some of these results are doubtful; see the notes after them."], "at_300_k_w_per_m_k": 0.158, "along_x_y_and_z_at_300_k_w_per_m_k": [0.168, 0.144, 0.161], "by_temperature_w_per_m_k": {"100 K": 0.148, "150 K": 0.154, "200 K": 0.156, "250 K": 0.157, "300 K": 0.158, "400 K": 0.158, "500 K": 0.158, "600 K": 0.159}, "notes_on_the_results": {"cautions": ["In this cell, some interpolated modes away from Γ are imaginary, and are left out."]}}, "notes_on_the_results": {"remarks": ["3 of the 6 melts showed Bragg peaks at first, and ended amorphous only when cooled again, faster."]}, "run_times": ["r²SCAN+rVV10 relaxation, perturbation theory and Allen–Feldman sums in our DFT code (100 atoms): 2,873 s on 16 vCPUs (AMD EPYC)."]}